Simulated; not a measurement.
{"formula": "GdICl2", "space_group": "C2/m", "property": "orbital make-up of the electronic states", "method": {"name": "r²SCAN+rVV10, with Löwdin's projections of the states", "program": "our DFT code", "known_error": "In our tests on 61 crystals, our DFT code and VASP agreed within 0.05 eV on a centre and 1 point on a share nine times in ten, but another choice of orbitals often changes a share by 10 to 60% of itself, and typically moves a centre by 0.1 eV, or by 0.3 for an early metal's d and 0.7 for a metal's p."}, "notes": ["Our DFT code projects the states on free atoms' orbitals, made orthogonal by Löwdin's method, and our own script averages over energy, so counts and shares are approximate.", "A shell's centre is the mean energy of the middle 80% of its filled states, over all its element's atoms, and its marks are the means around their 10% and 90% points. Its count includes its share of the bonds, so a formally empty shell has one too.", "r²SCAN puts Gd's filled 4f states about 3 eV too high, and its empty ones too low.", "Energies are from the valence-band top, and states are counted down to −12 eV, or −17 for Gd 5d, I 5p and Cl 3p. A shell may have gaps between its marks, so its centre is a mean and needn't be a level. Weight in a distant band can pull a mark far out, and the centre too.", "The shares of the highest filled and the lowest empty state are means over any states that are degenerate with them. Those within 0.3 eV can differ, since a flatter band nearby can outweigh that state.", "The rest of the states lies in shells that aren't named, such as most elements' outer s, or in no orbital, as between the atoms. Most metals' empty p shells aren't projected on, so their neighbours' counts and shares take in part of that weight.", "The d shell of Gd is wide enough to take in part of the neighbours' states, so its weight in the filled states can be too high.", "These states are calculated without spin–orbit coupling, which would split Gd 4f and I 5p.", "The remaining notes are on the crystal's structure and ground state.", "The gap of a halide in r²SCAN+rVV10 is typically 25 to 35% too narrow, by our tests.", "With spin–orbit coupling a gap in r²SCAN+rVV10 is usually too narrow, so it needn't be nearer the real one than the gap without.", "r²SCAN+rVV10 can choose the wrong magnetic order, or give one to a crystal that really has none."], "structure": {"cell": {"a": 6.818, "b": 13.077, "c": 6.456, "beta": 101.95}, "sites": [["Gd", "4g", 0, 0.168, 0], ["I", "4i", 0.2255, 0, 0.2804], ["Cl", "8j", 0.2755, 0.1896, 0.7638]], "relaxed_in": "r²SCAN+rVV10", "starting_structure": "a calculated one from the Open Quantum Materials Database"}, "values": {"filled_shells": {"Gd 5d": {"electrons_per_atom": 1.7, "centre_eV": null, "lower_mark_eV": null, "upper_mark_eV": -0.7}, "Gd 4f": {"electrons_per_atom": 7.1, "centre_eV": -3.98, "lower_mark_eV": -4.0, "upper_mark_eV": -3.8}, "I 5p": {"electrons_per_atom": 5.3, "centre_eV": -0.69, "lower_mark_eV": -1.9, "upper_mark_eV": -0.1}, "Cl 3p": {"electrons_per_atom": 5.4, "centre_eV": -2.28, "lower_mark_eV": -3.1, "upper_mark_eV": -1.3}}, "shares_within_0.3_eV_of_the_valence_band_top_percent": {"I 5p": 86, "Cl 3p": 6, "Gd 5d": 5, "Gd 4f": 1, "the rest": 1}, "shares_within_0.3_eV_of_the_conduction_band_bottom_percent": {"Gd 4f": 97, "Gd 5d": 1, "Cl 3p": 1, "the rest": 1}, "shares_of_the_highest_filled_state_percent": {"I 5p": 82, "Cl 3p": 10, "Gd 5d": 4, "Gd 4f": 2, "the rest": 2}, "shares_of_the_lowest_empty_state_percent": {"Gd 4f": 97, "Gd 5d": 1, "the rest": 1}}, "ground_state": {"method": "r²SCAN+rVV10", "program": "our DFT code", "energy_above_hull_meV_per_atom": 46, "magnetic_order": "antiferromagnetic"}, "notes_on_the_results": {"notes": ["Part of Gd 5d lies far down, among the s bands, which pull its lower mark down to −13.3 eV, and can pull its centre too, which comes out at −3.39 eV, so neither is given as a value."]}, "run_times": {"this_property": ["Our DFT code, r²SCAN+rVV10 single point with density of states (8 atoms, 100 k-points, 900-point k-mesh for the density of states, spin-polarised): 3.6 min on 16 vCPUs (Intel Xeon)."]}}